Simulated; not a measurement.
{"formula": "Cu3CoCr8Se16", "space_group": "P-4m2", "property": "electric field gradients and quadrupole couplings", "method": {"name": "r²SCAN", "program": "dft", "known_error": "In our tests on 74 crystals, none a known magnet or with a U, 83 quadrupole couplings lay typically 10% from the measured ones, but small ones can be far off, and in four salts with nearly degenerate d orbitals Fe's Mössbauer splittings were mostly 1.6 to 3 times too large."}, "notes": ["The gradients are for atoms at rest. Vzz is the tensor's principal value of largest size. A coupling is the size of eQVzz/h, for the isotope's tabulated quadrupole moment Q (Stone, IAEA, INDC(NDS)-0833, 2021). A site's number counts its element's sites in the structure's order.", "The gradients are those of the magnetic state, whose order, uneven filling of the orbitals or slight distortion can give a site a gradient or an asymmetry that the structure's symmetry forbids. Where it makes a site's atoms differ, the largest is given. An NQR line leaves out the hyperfine field of that order, which would split it.", "The remaining notes are on the crystal's structure and ground state.", "Without a U, r²SCAN can turn an insulating sulfide or selenide with moments into a metal, as r²SCAN did GaV₄S₈ in our tests, though most such metals had no gap in HSE06 either.", "r²SCAN can give a metal moments that are too large, or that the real one lacks, and can choose the wrong order."], "caution": "Some of these results are doubtful; see the notes after them.", "values": {"sites": {"Cu1": {"Vzz_1e21_V_per_m2": -0.03}, "Cu2": {"Vzz_1e21_V_per_m2": 0.34, "asymmetry": 0.76, "Vzz_axis": "at right angles to c", "isotope": "63Cu", "quadrupole_coupling_size_MHz": 1.81, "highest_NQR_line_MHz": 0.99}, "Co": {"Vzz_1e21_V_per_m2": null}, "Cr1": {"Vzz_1e21_V_per_m2": -0.37, "asymmetry": 0.0, "isotope": "53Cr", "quadrupole_coupling_size_MHz": 1.34, "highest_NQR_line_MHz": 0.668}, "Cr2": {"Vzz_1e21_V_per_m2": -0.26, "asymmetry": 0.61, "isotope": "53Cr", "quadrupole_coupling_size_MHz": 0.933, "highest_NQR_line_MHz": 0.494}, "Se1": {"Vzz_1e21_V_per_m2": 2.64, "asymmetry": 0.28}, "Se2": {"Vzz_1e21_V_per_m2": 2.4, "asymmetry": 0.09}, "Se3": {"Vzz_1e21_V_per_m2": 2.48, "asymmetry": 0.21}, "Se4": {"Vzz_1e21_V_per_m2": 2.6, "asymmetry": 0.09}}}, "structure": {"cell": {"a": 7.352, "c": 10.375}, "sites": [["Cu", "1a", 0, 0, 0], ["Cu", "2g", 0, 0.5, 0.2496], ["Co", "1c", 0.5, 0.5, 0.5], ["Cr", "4j", 0.2477, 0, 0.3746], ["Cr", "4k", 0.2499, 0.5, 0.8765], ["Se", "4j", 0.2346, 0, 0.6185], ["Se", "4j", 0.2645, 0, 0.1314], ["Se", "4k", 0.2354, 0.5, 0.6321], ["Se", "4k", 0.2643, 0.5, 0.1179]], "relaxed_in": "r²SCAN", "starting_structure": "a calculated one from the Materials Project"}, "ground_state": {"method": "r²SCAN", "program": "dft", "energy_above_hull_meV_per_atom": 2, "magnetic_order": "ferrimagnetic", "kind_of_order_is_decided_in_this_method": false}, "notes_on_the_results": {"notes": ["In 10²¹ V/m², Vzz comes out as +0.09 (asymmetry 0.00) at Co. That isn't given as a value, since it changes much with the k-points.", "At Cu1, a coarser mesh of k-points changes the gradient by 33%.", "At Cu2, a coarser mesh of k-points changes the gradient by 6%.", "By Löwdin's projections, Cu1's d orbitals hold 9.70 electrons, and dxy + dx²−y² − (dxz + dyz)/2 − dz² is −0.01, with z along the axis of Vzz; Cu2's d orbitals hold 9.72 electrons, and dxy + dx²−y² − (dxz + dyz)/2 − dz² is +0.01, with z along the axis of Vzz. These counts move charge from anions to cations, so they compare only between sites with like neighbours, and to about 0.03 electron. A positive imbalance makes Vzz more positive, but uneven p orbitals, which aren't counted, often outweigh it.", "At Cr1, Cr2, Se1, Se2, Se3 and Se4, a coarser mesh of k-points may change the gradient by up to a quarter, or by 0.04 × 10²¹ V/m² where it is small.", "At Cu1 the asymmetry comes out as 0.00, with Vzz along c, and 63Cu's coupling and highest NQR line as 0.139 and 0.069 MHz. Only Vzz is given as a value, and it shows only that the gradient is near zero, since in a metal so small a one may be mostly the k-mesh's noise.", "The remaining notes are on the crystal's structure and ground state.", "The magnetic order is undecided, since the lowest states are too close to rank with confidence."]}, "run_times": {"this_property": ["r²SCAN single point with electric field gradients, 2 runs (28 atoms, spin-polarised): 3.4 min (96 k-points) and 6.2 min (245 k-points) on 16 vCPUs (Intel Xeon).", "r²SCAN single point (28 atoms, 150 k-points, spin-polarised): 3.0 min on 16 vCPUs (AMD EPYC).", "Together these used 3.3 vCPU-hours."]}}